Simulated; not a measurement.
{"formula": "Cs4PbMg3F12", "space_group": "R-3m", "property": "electric field gradients and quadrupole couplings", "method": {"name": "r²SCAN", "program": "dft", "known_error": "In our tests on 74 crystals, 83 quadrupole couplings of various elements lay typically 10% from the measured ones, and within 25% four times in five, though small ones can be far off."}, "notes": ["The gradients are for atoms at rest. Vzz is the tensor's principal value of largest size. A coupling is the size of eQVzz/h, for the isotope's tabulated quadrupole moment Q (Stone, IAEA, INDC(NDS)-0833, 2021). A site's number counts its element's sites in the structure's order.", "Spin–orbit coupling is left out, which can move the gradients at and beside Pb. In our tests it moved some heavy elements' by next to nothing, and Bi's in Bi₂Se₃ by over half.", "We haven't compared a gradient at Pb with measurement, so the known error doesn't cover it.", "The remaining notes are on the crystal's structure and ground state.", "Without spin–orbit coupling, the gap in r²SCAN of a halide of Tl or Pb is typically about 10% too narrow.", "With spin–orbit coupling a gap in r²SCAN is usually too narrow, so it needn't be nearer the real one than the gap without."], "structure": {"cell": {"a": 6.347, "c": 30.641}, "sites": [["Cs", "6c", 0, 0, 0.1321], ["Cs", "6c", 0, 0, 0.282], ["Pb", "3a", 0, 0, 0], ["Mg", "3b", 0, 0, 0.5], ["Mg", "6c", 0, 0, 0.412], ["F", "18h", 0.1369, 0.8631, 0.4578], ["F", "18h", 0.1514, 0.8486, 0.6213]], "relaxed_in": "r²SCAN", "starting_structure": "a guess, made by putting other elements into another crystal's structure, and relaxing or resizing it with learned potentials"}, "values": {"sites": {"Cs1": {"Vzz_1e21_V_per_m2": 3.5, "asymmetry": 0.0, "isotope": "133Cs", "quadrupole_coupling_size_MHz": 0.29, "highest_NQR_line_MHz": 0.062}, "Cs2": {"Vzz_1e21_V_per_m2": 1.45, "asymmetry": 0.0, "isotope": "133Cs", "quadrupole_coupling_size_MHz": 0.12, "highest_NQR_line_MHz": 0.026}, "Pb": {"Vzz_1e21_V_per_m2": 1.22, "asymmetry": 0.0}, "Mg1": {"Vzz_1e21_V_per_m2": -0.94, "asymmetry": 0.0, "Vzz_axis": "along c", "isotope": "25Mg", "quadrupole_coupling_size_MHz": 4.54, "highest_NQR_line_MHz": 1.36}, "Mg2": {"Vzz_1e21_V_per_m2": -0.062, "asymmetry": 0.0, "Vzz_axis": "along c", "isotope": "25Mg", "quadrupole_coupling_size_MHz": 0.298, "highest_NQR_line_MHz": 0.089}, "F1": {"Vzz_1e21_V_per_m2": -2.58, "asymmetry": 0.27}, "F2": {"Vzz_1e21_V_per_m2": 4.32, "asymmetry": 0.01}}}, "ground_state": {"method": "r²SCAN", "program": "dft", "energy_above_hull_meV_per_atom": 0, "magnetic_order": "none"}, "run_times": {"this_property": ["r²SCAN single point with electric field gradients (20 atoms, 108 k-points): 28 s on 4 vCPUs (Intel Xeon)."]}}